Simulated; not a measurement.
{"formula": "Zr3Ru2Pt", "space_group": "P4/mmm", "property": "optical response and colour of a metal", "method": {"name": "r²SCAN", "program": "dft", "known_error": "In our tests on 21 metals, its reflectance near 633 nm missed the measured one by 4 percentage points in the median, but by 19 to 28 in copper, TiN and AuAl₂, and in an earlier test by 38 in VN."}, "notes": ["The spectrum is that of independent particles, without local fields or spin–orbit coupling. The free electrons' damping isn't calculated, but taken as 0.1 eV. The transitions between bands are smeared by 0.1 eV, and their lifetimes, which would smooth peaks and dips, are left out.", "A reflectance is a flat surface's at normal incidence, and the colour is that of its mirror reflection in daylight. They and ε are means over polarisations. The film is free-standing and has that mean ε, and the sunlight is AM1.5G. The sphere is far smaller than the wavelength, and a value for a range is a mean over photon energy. The dip is the lowest clear local minimum from 390 to 750 nm, and its place is only rough.", "The lowest plasmon is taken as the first energy at which ε₁ rises through zero with an ε₂ under 2, or under 5 if that zero is sharp. The strongest peak of energy loss can lie far higher. Over 8 eV ε₁ often grazes zero, so the plasmon can be many eV wide, and another zero could have counted. Its energy hasn't been tested against measurement."], "structure": {"cell": {"a": 3.249, "c": 10.098}, "sites": [["Zr", "1a", 0, 0, 0], ["Zr", "2g", 0, 0, 0.3261], ["Ru", "2h", 0.5, 0.5, 0.1633], ["Pt", "1d", 0.5, 0.5, 0.5]], "relaxed_in": "r²SCAN", "starting_structure": "a calculated one from the Alexandria database"}, "values": {"unscreened_plasma_energy_of_free_electrons_eV": 5.01, "least_unscreened_plasma_energy_over_polarisations_eV": 4.69, "polarisation_of_plasmon_and_onset": "along c", "lowest_plasmon_eV": 11.95, "interband_onset_eV": null, "reflectance_percent": {"450 nm": 46, "550 nm": 47, "633 nm": 50, "650 nm": 52}, "permittivity_at_633_nm": {"ε1": -0.13, "ε2": 16}, "dip_in_reflectance": {"wavelength_nm": 410, "reflectance_percent": 43}, "interband_ε2": {"0.5 eV": 62, "0.75 eV": 46, "1 eV": 35, "1.25 eV": 29, "1.5 eV": 23, "2 eV": 16, "3 eV": 14, "5 eV": 12}, "plasmonic_quality_−ε1/ε2_at_633_nm": 0.01, "colour_CIELAB": {"L*": 74, "a*": 3, "b*": 2, "C*": 3}, "sunlight_absorbed_by_an_opaque_piece_percent": 41, "daylight_through_a_10_nm_film_percent": 28, "width_of_hyperbolic_range_eV": 0.0, "absorption_of_a_small_sphere_in_water_um2_per_um3": {"400 to 700 nm": 14, "700 to 1350 nm": 5.1}, "mean_interband_ε2_from_800_to_2500_nm": 37}, "ground_state": {"method": "r²SCAN", "program": "dft", "energy_above_hull_meV_per_atom": 100, "magnetic_order": "none"}, "notes_on_the_results": {"notes": ["The free electrons' plasma energy is 5.01 eV (4.7 across c and 5.6 along c). The plasmon is given for light polarised along c, where the crystal conducts best. That polarisation's ε₁ first rises through zero at 2.07 eV, but with an ε₂ of 11 that is too damped to count as a plasmon. The lowest zero that is sharp, or has little loss, is the plasmon at 11.95 eV.", "Up to 8 eV, the mean ε₂ of the transitions between bands has a local peak of 20 at 3.6 eV. For light polarised along c, the ε₂ of the transitions between bands is already over 1 at 0.3 eV, the lowest energy that is looked at, so no onset is given. A clear window, in which it stays under 1 just above the plasmon, is looked for only where the plasmon lies under 5 eV.", "At 633 nm, by axis, ε is 0.64 + 18i across c and −1.7 + 11i along c. Depending on the polarisation, it reflects 52% across c and 47% along c, a contrast of 5 points.", "The absorption of a small sphere of it in water has no strong, clear peak between 0.5 and 5 eV, but rises to 43 μm² per μm³ by 5 eV. The sphere's plasmon needs ε₁ near −3.5 and a small ε₂.", "From 3.93 eV to 4.12 eV, ε₁ is negative for one polarisation and positive for another, and that is the widest of several such stretches. But to count as hyperbolic it has to be larger in size than ε₂ in both, and no such range is 0.05 eV wide. Within that stretch it comes nearest at 3.95 eV, where ε is 0.55 + 18i across c and −0.85 + 22i along c."]}, "run_times": {"this_property": ["r²SCAN single point with independent-particle optics (6 atoms, 588 k-points, 147-point k-mesh for the optics, 106 bands, k·p interpolation between the k-points): 62 s on 4 vCPUs (Intel Xeon)."]}}